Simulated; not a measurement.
{"formula": "Ba2RuRhGa6", "space_group": "Immm", "property": "relaxed structure and formation energy", "method": {"name": "r²SCAN", "program": "dft", "known_error": "On alloys and other crystals with few anions or none in our tests, it missed measured formation enthalpies by 0.05 eV per atom and volumes by 1.5% on average. Its competing phases and elements may have used any of our builds. Put on one zero, their energies agreed within 0.13 meV per atom in nine of ten, but about one magnetic run in fifty ended in another state."}, "notes": ["The hull is built from a list of measured and predicted phases of these elements, in the same method. Most of those were relaxed by a learned potential and then loosely by DFT, which in a few left the potential's cell as it was.", "In our tests the cohesive energies of 22 transition metals missed by 0.4 eV per atom on average, and a compound carries its elements' errors in proportion.", "The states at the Fermi level are averaged over about 0.1 eV.", "A label such as Ga1 counts that element's sites, in the structure's order.", "The formation energy is relative to bcc Ba, hcp Ru, fcc Rh and α-Ga.", "Our list of phases has no other structure of this formula, so none was compared."], "values": {"formation_energy_eV_per_atom": -0.553, "energy_above_hull_meV_per_atom": 35, "cohesive_energy_eV_per_atom": 3.84, "band_gap_eV": 0.0, "states_at_fermi_level_per_eV_per_atom": 0.42, "unenhanced_sommerfeld_coefficient_mJ_per_K2_per_mol_of_atoms": 0.99, "density_g_per_cm3": 6.64, "volume_Å3_per_atom": 22.44, "magnetic_order": "none", "dimensions_of_bonding": 3, "is_polar": false, "nearest_neighbours_Å": {"Rh–Ga": 2.4, "Ru–Ga": 2.4, "Ba–Ga": 3.42}, "neighbours": {"Ba": "12 Ga (4 at 3.42, 4 at 3.43 and 4 at 3.46 Å) [cuboctahedron]", "Ru": "6 Ga (2 at 2.40 and 4 at 2.44 Å) [octahedron, angles 74 to 106°]", "Rh": "6 Ga (2 at 2.40 and 4 at 2.44 Å) [octahedron, angles 74 to 106°]", "Ga1": "1 Ru at 2.40 Å, 1 Rh at 2.40 Å (Ru–Ga–Rh 180°), 8 Ga (4 at 3.42 and 4 at 3.43 Å) and 4 Ba at 3.43 Å", "Ga2": "1 Ru at 2.44 Å, 1 Rh at 2.44 Å (Ru–Ga–Rh 164°), 2 Ga at 2.93 Å and 4 Ba (2 at 3.42 and 2 at 3.46 Å) [4 more Ga at 3.42 to 3.43 Å]"}, "shortest_distances_of_other_pairs_Å": {"Ba–Rh": 4.0}, "lowest_mixture_of_other_formulas": [{"formula": "BaRuGa3", "space_group": "Pm-3m", "share_of_atoms": 0.5, "formation_energy_eV_per_atom": -0.529, "structure_is_from": "Alexandria"}, {"formula": "BaRh2Ga3", "space_group": "Cmcm", "share_of_atoms": 0.3, "formation_energy_eV_per_atom": -0.721, "structure_is_from": "OQMD"}, {"formula": "BaGa4", "space_group": "I4/mmm", "share_of_atoms": 0.125, "formation_energy_eV_per_atom": -0.509, "structure_is_from": "the Materials Project"}, {"formula": "BaGa2", "space_group": "P6/mmm", "share_of_atoms": 0.075, "formation_energy_eV_per_atom": -0.577, "structure_is_from": "the Materials Project"}], "energy_above_that_mixture_meV_per_atom": 35}, "structure": {"cell": {"a": 6.834, "b": 6.838, "c": 9.604}, "sites": [["Ba", "4i", 0, 0, 0.2836], ["Ru", "2b", 0, 0.5, 0.5], ["Rh", "2d", 0.5, 0, 0.5], ["Ga", "4j", 0.5, 0, 0.2498], ["Ga", "8n", 0.2146, 0.214, 0]], "relaxed_in": "r²SCAN", "before_relaxation": {"source": "a calculated one from the Alexandria database", "space_group": "Immm", "cell": {"a": 6.89, "b": 6.896, "c": 9.715}, "sites": [["Ba", "4i", 0, 0, 0.2794], ["Ru", "2b", 0, 0.5, 0.5], ["Rh", "2d", 0.5, 0, 0.5], ["Ga", "4j", 0.5, 0, 0.2496], ["Ga", "8n", 0.2195, 0.2187, 0]]}}, "notes_on_the_results": {"notes": ["DFT reaches this structure both by itself and after a learned potential has taken the relaxation's first steps. No distortion of lower symmetry was looked for, except any that an order of spins or orbitals brings, so the crystal may be unstable against one.", "No lower state came from starting with parallel or opposed spins."]}, "run_times": {"relaxation_and_ground_state": ["The learned potential PET-MAD, first guess at the structure, which DFT may not use (10 atoms): 13 s on 4 vCPUs (AMD EPYC).", "r²SCAN single point, 10 runs (10 atoms): from 9 s (5×5×5 k-mesh, light settings) to 24 s (384 k-points) on 4 vCPUs (AMD EPYC), summing to 2.5 min.", "r²SCAN single point, 4 runs (20 atoms, spin-polarised, light settings): from 15 s (72 k-points) to 23 s (96 k-points) on 16 vCPUs (AMD EPYC), summing to 77 s.", "r²SCAN relaxation (10 atoms, 192 k-points, 6 steps): 11 s on 16 vCPUs (AMD EPYC).", "r²SCAN relaxation (10 atoms, 4×4×4 k-mesh, 4 steps): 14 s on 4 vCPUs (AMD EPYC).", "r²SCAN single point with band energies (10 atoms, 192 k-points, bands at 176 k-points): 16 s on 16 vCPUs (AMD EPYC).", "Together these used 40 vCPU-minutes."]}}